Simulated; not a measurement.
{"formula": "Re3B", "space_group": "Cmcm", "property": "relaxed structure and ground state", "method": {"name": "r²SCAN", "program": "dft", "spin_orbit_shift_from": {"band gap": "r²SCAN+SOC", "formation energy": "r²SCAN+SOC"}, "in_general": "The crystal is relaxed with density functional theory in a plane-wave PAW code, using r²SCAN, a meta-GGA functional, with spin. DFT starts from a learned potential's guess (PET-MAD or PET-OMat) where that lies near the starting structure, and from the starting structure too where the guess goes far. A few collinear magnetic orders are tried wherever a moment survives, and the relaxation keeps the starting symmetry unless such an order lowers it. All this is at 0 K, for perfectly ordered crystals, without zero-point energy, spin–orbit coupling, a Hubbard U or long-range dispersion forces.", "caveats": ["This is the usual orthorhombic Re₃B. A monoclinic form has been made under high pressure, of which we have no coordinates."]}, "values": {"volume_Å3_per_atom": 12.31, "density_g_per_cm3": 19.2, "formation_energy_eV_per_atom": -0.226, "cohesive_energy_eV_per_atom": 7.43, "band_gap_eV": 0.0, "formation_energy_with_spin_orbit_eV_per_atom": -0.193, "band_gap_with_spin_orbit_eV": 0.0, "magnetic_order": "none"}, "structure": {"cell": {"a": 2.897, "b": 9.341, "c": 7.279}, "sites": [["Re", "4c", 0, 0.0754, 0.25], ["Re", "8f", 0, 0.3665, 0.0646], ["B", "4c", 0, 0.7542, 0.25]], "relaxed_in": "r²SCAN", "starting_structure": "a measured one from the Crystallography Open Database", "before_relaxation": {"space_group": "Cmcm", "cell": {"a": 2.89, "b": 9.313, "c": 7.258}, "sites": [["Re", "4c", 0, 0.0738, 0.25], ["Re", "8f", 0, 0.3655, 0.062], ["B", "4c", 0, 0.756, 0.25]]}}, "measured": ["Measured at an unlisted temperature: a = 2.890 Å, b = 9.313 Å and c = 7.258 Å (Acta Chemica Scandinavica, 1960; COD 1511311). The relaxed volume is 0.8% larger. In the measured cell, the relaxed fractional coordinates put every atom within 0.03 Å of its measured place."], "notes_on_the_results": {"notes": ["Relaxed Re₃B: space group Cmcm, 8 atoms in the primitive cell, 12.31 Å³ per atom, 19.20 g/cm³", "Neighbours: Re1 has 2 B at 2.21 Å (82° apart) and 12 Re at 2.76 to 3.04 Å. Re2 has 3 B (2 at 2.24 and 1 at 2.55 Å, the nearest two 81° apart) and 11 Re at 2.67 to 3.04 Å. B has 8 Re (2 at 2.21, 4 at 2.24 and 2 at 2.55 Å).", "Formation energy: −0.226 eV per atom, from hcp Re (space group P6_3/mmc) and α-rhombohedral B (space group R-3m).", "Magnetism: no moments. No lower state came from starting with parallel spins.", "Band gap (r²SCAN): none, so it is a metal. The density of states at the Fermi level, averaged over about 0.1 eV, is 0.54 per eV per atom.", "In r²SCAN it is a metal with spin–orbit coupling and without it. The coupling raises the density of states at the Fermi level by 0.02 per eV per atom, to 0.56.", "In r²SCAN the coupling raises the formation energy by 0.033 eV per atom, to −0.193."]}, "run_times": {"this_calculation": ["r²SCAN single point, 5 runs (8 atoms): from 9 s (324 k-points, light settings) to 18 s (864 k-points) on 4 vCPUs (Intel Xeon), summing to 63 s.", "r²SCAN relaxation, 2 runs (8 atoms): 5 s (432 k-points, 6 steps) and 6 s (864 k-points, 4 steps) on 16 vCPUs (AMD EPYC).", "r²SCAN single point with band energies (8 atoms, 432 k-points, bands at 396 k-points): 8 s on 16 vCPUs (AMD EPYC).", "r²SCAN single point with density of states (8 atoms, 192 k-points, 1,536-point k-mesh for the density of states): 14 s on 4 vCPUs (Intel Xeon).", "r²SCAN+SOC single point with density of states (8 atoms, 192 k-points, 1,536-point k-mesh for the density of states): 13 s on 16 vCPUs (AMD EPYC).", "Together these used 14 vCPU-minutes."]}}